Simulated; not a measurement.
{"formula": "ZnS", "space_group": "P6_3mc", "property": "point defect", "of": {"defect": "Al on Zn's site"}, "method": {"name": "HSE06 supercell at one k-point, with the atoms relaxed from where r²SCAN left them after a search in PBEsol, and corrected for its size, with r²SCAN's changes of energy in a larger supercell of 96 atoms", "program": "VASP 6.6.1, with our DFT code for the band gap and the permittivities, and pydefect 0.10.1 for the correction", "known_error": "Twenty donors' levels were 0.13 eV from measured ones on average, but the eight deeper than 0.1 eV were 0.3 off and the worst 1.2; those tests had no larger supercell and no relaxation in the hybrid."}, "notes": ["Charges from +1 to −1 were calculated, in a supercell of 48 atoms whose images lie 9.8 Å apart. There, at one mean-value k-point, away from Γ, VASP relaxed 13 defect structures with PBEsol, and then, with r²SCAN, the best at each charge that the defect held. A relaxation stops, often at its first step in the second functional, once it is predicted to gain under 4 meV more in the first or 8 meV in the second, and that gain is counted. One that runs out of steps may have up to 50 meV left. The size correction (after Kumagai and Oba) uses a static permittivity of 8.2 to 8.8 by axis.", "Only the nearest neighbours are listed, so longer bonds may be left out.", "The remaining notes are on the crystal's structure and ground state.", "The gap in r²SCAN is typically 20 to 30% too narrow, by our tests."], "caution": "Some of these results are doubtful; see the notes after them.", "structure": {"cell": {"a": 3.806, "c": 6.245}, "sites": [["Zn", "2b", "1/3", "2/3", 0], ["S", "2b", "1/3", "2/3", 0.3743]], "relaxed_in": "r²SCAN", "starting_structure": "a measured one from the Crystallography Open Database"}, "values": {"host_band_gap_eV": 3.44, "stable_charges": [1, 0], "transition_levels": [{"charges": "+1/0", "above_valence_band_eV": 3.4, "below_conduction_band_eV": 0.04, "kind": "shallow donor"}]}, "measured": ["Measured on ZnS (phase not stated): defect level below the conduction band 100 meV, or 0.1 eV (for Al, donor).", "Measured on ZnS (phase not stated): defect level below the conduction band 180 meV, or 0.18 eV (for Al, donor).", "Measured on ZnS (phase not stated): defect level below the conduction band 180 meV (for Al, donor).", "Measured on ZnS (phase not stated): defect level below the conduction band 0.1 eV (for Al, donor, approximate)."], "ground_state": {"method": "r²SCAN", "program": "our DFT code", "energy_above_hull_meV_per_atom": 0, "magnetic_order": "none"}, "notes_on_the_results": {"notes": ["VASP then relaxed the perfect cell and three of the defect's structures in HSE06, on the same lattice. The perfect cell's atoms hardly moved. The valence-band top is the perfect cell's highest level, moved by r²SCAN's step from its k-point to the true top, and the gap of 3.4 eV is HSE06's by our DFT code.", "With r²SCAN, VASP also relaxed the states that are stable or nearly so in a larger supercell, of 96 atoms whose images lie 12.5 Å apart, and corrected them likewise. That changed their energies by +0.01 eV at +1 and +0.07 eV at −1. HSE06 wasn't run in that cell, and its energies at those charges are given the same changes.", "As the Fermi level rises through the gap, the defect's charge goes from +1 to 0. (+1/0) is shallow: no deeper state of its electron was found, and a hydrogen-like model with a calculated band mass of 0.21 free-electron masses binds it by roughly 0.04 eV. No negative state was found to be stable in the gap (though the crossing (+1/−1) lies only 0.26 eV inside the conduction band).", "Counting from the valence-band top, the study from r²SCAN's energies, in the same gap, has (+1/0) shallow, about 0.04 eV from the conduction-band bottom by a hydrogen-like model.", "At a charge of +1, it has 4 S at 2.26 Å, where Zn had 4 S at 2.33 Å.", "At a charge of −1 it can rearrange, but the best such structure that was found misses being stable by 0.57 eV where it comes nearest: it has 4 S at 2.29 to 2.67 Å and 2 Zn at 2.62 to 2.72 Å, where Zn had 4 S at 2.33 Å, and lies 0.6 Å off the site, and 2 Zn atoms have moved 0.7 to 0.8 Å towards the defect's site.", "In HSE06 some of the charge is in a band at a charge of 0, so that state is left out.", "The defect's own relaxation in HSE06 gained 0.00 eV at +1 and 0.04 eV at −1.", "These further numbers aren't settled. A state at a charge of 0 isn't counted, since some of the charge is in a band. If it is counted, then by HSE06's own states, at +1, 0 and −1, (+1/0) lies 0.55 eV inside the conduction band. The energy of so spread an electron depends on the cell. At its one k-point, the perfect crystal's lowest empty level lies 0.99 eV above the conduction-band bottom, and the electron gains up to 0.14 eV by exchange with itself.", "A shallow level's depth isn't the hybrid's own, since the model takes its mass and permittivity from the study in r²SCAN. HSE06 often makes so wide a gap too narrow, by a few tenths of an eV or, in the widest, by over 2 eV, so levels may lie further from one edge or both than is given, and one just inside the true gap may be missed.", "Another form of this crystal is 3 meV per atom lower, so this one may be unstable to a distortion that this supercell can't hold."]}, "run_times": {"this_property": ["Our DFT code, r²SCAN single point (4 atoms, 144 k-points): 4 s on 4 vCPUs (Intel Xeon 6975P-C).", "Our DFT code, HSE06 single point (4 atoms, 144 k-points): 5 s on 16 vCPUs (AMD EPYC).", "Our DFT code, r²SCAN single point with band energies (4 atoms, 320 k-points, bands at 4 k-points): 2 s on 4 vCPUs (AMD EPYC 9R45).", "Our DFT code, r²SCAN DFPT Γ-point phonons, permittivity and Born charges with their ground state (4 atoms, 245 k-points, further k-points of its own for the field's response): 39 s on 4 vCPUs (Intel Xeon Platinum 8488C).", "pydefect, finite-size charge corrections, 19 runs: 2 to 4 s each on 4 vCPUs (AMD EPYC), summing to 51 s.", "Its runs, timed or not, include those on the perfect crystal, and the semilocal search for the defect's structures."]}}